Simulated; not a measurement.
{"reaction": "RuCp2 + HF → RuCpF + CpH", "what": "Exchange of Cp in bis(cyclopentadienyl)ruthenium with HF, in the gas", "ligands": {"Cp": "cyclopentadienyl"}, "about": "Each species is calculated as one uncharged molecule in vacuum, in its lowest form found, whatever its form in a real solid, liquid or vapour. Molecules are chosen to fill series, and some have never been made.", "series": ["Exchange of Cp in MCp2 with HF, in the gas", "Exchange of Cp in RuCp2 with a co-reactant, in the gas"], "method": {"program": "The DFT code, in Gaussian basis sets, with all electrons and scalar relativity (X2C).", "structures": "Shapes, conformers and spins were searched with the learned potential OrbMol-v2. The lowest few of each spin were then relaxed in PBE0-D3(BJ), which also gave the harmonic vibrations. That used x2c-TZVPPall on C and H, and the energies' basis on other atoms.", "energies": "Single points on those structures, each with a search for lower electronic states, in x2c-TZVPPall (quadruple zeta from K on) with added diffuse functions, and with no counterpoise correction. Open shells are unrestricted, and so is a singlet where that lowers it. Each species has the spin that is lowest in ωB97M-V, which is the main method. ωB97M(2) is a double hybrid. Its second-order term can fail badly for a partly filled d shell, above all in the first row.", "CCSD(T)": "On restricted Hartree–Fock orbitals, in x2c-TZVPPall, plus MP2's change on going to x2c-QZVPPall with added diffuse functions. Hf to Hg instead have cc-pwCVTZ-PP and cc-pwCVQZ-PP, with core potentials. The valence is correlated, with any shells just under it, and the rest is frozen. It isn't extrapolated to a complete basis.", "thermal_terms": "An ideal gas at 1 bar, of rigid rotors with PBE0-D3(BJ)'s unscaled harmonic vibrations. The entropy of modes under about 100 cm⁻¹ is damped by Grimme's formula. Only one conformer counts, so entropies and free energies of floppy molecules are rough. All the methods share these terms, and the spin–orbit shift.", "charges_and_bond_orders": "Intrinsic charges and spin populations come from the DFT code's own form of intrinsic atomic orbitals, and bond orders are Wiberg–Mayer indices in similar orbitals.", "spin_orbit_coupling": "Its shift is that of self-consistent two-component PBE0, in a triple-zeta basis with spin–orbit core potentials on heavy atoms. A light degenerate radical has its first-order lowering instead, and a free F, Cl or Br atom has its hydride's shift plus that lowering (an atom's from the DFT code's built-in PBE atom)."}, "check_against_measurements": "This reaction counts as unchecked, as the check had too few cases like it. On 30 measured exchange enthalpies (nearly all the mean, per ligand, of replacing all of a centre's halides, methyls or hydrides with HF or water), ωB97M-V is off by a mean of 5 kJ/mol (11%), and passes the marks that were set beforehand.", "check_of_the_search": "Of 139 random reactions that were searched again, with 2.5 times the effort and other random starts, 0 of 263 species and 2 of 32 saddles came out over 4 kJ/mol lower. The largest fall in a barrier was 41 kJ/mol (13%). The reaction enthalpies moved by a mean of 0.1 kJ/mol (0.04%). That leaves out 1 whose repeat hadn't ended.", "products_less_reactants": {"enthalpy_at_298_K_kJ_per_mol": {"ωB97M-V": 252.2, "PBE0-D3(BJ)": 257.0, "r²SCAN-D4": 238.7, "ωB97M(2)": 280.4, "CCSD(T)": 269.6}, "agreement": "The 5 values agree on its sign. They span 42 kJ/mol, or 17% of ωB97M-V's.", "its_parts_kJ_per_mol": {"ωB97M-V electronic energy": 253.8, "spin–orbit shift": -0.5, "PBE0-D3(BJ) zero-point energy": 0.2, "heating to 298 K": -1.4}, "PBE0-D3(BJ)_entropy_at_298_K_J_per_mol_K": 70, "ωB97M-V_Gibbs_energy_at_1_bar_kJ_per_mol": {"298 K": 231, "500 K": 218, "700 K": 206}, "D3(BJ)_dispersion's_part_of_PBE0's_value_kJ_per_mol": 14.2}, "barrier": {"path": "One step, in the reactant's spin, in which one molecule of the co-reactant binds to the centre, and passes a hydrogen to the leaving ligand's donor atom. No other mechanism was searched, and one may be faster. Any complex of the two reactants isn't calculated here. Where a Lewis acid meets a base such as NH3 or H2O, the barrier from their complex can be higher by 100 kJ/mol or more.", "search": "It's the lowest found in 24 tries with the learned potential OrbMol-v2, refined in PBE0-D3(BJ). Only the potential's own saddle, which lies close by, was followed downhill to both sides.", "check_against_measurements": "This kind of step is unchecked, as the check had no such case. A check on 9 measured activation energies (of β-hydride elimination from alkyls of B, Al and Ga, and of the decay of SiH4, Si2H6 and GeH4) missed its marks, as only 5 gave a saddle in PBE0. With ωB97M-V added for such saddles, 9 of the same cases give one, and ωB97M-V is off by a mean of 10 kJ/mol (6.3%), and most on Si2H6, whose saddle lies under its products. Its changes between like molecules are 83% off, and too few are clear for a verdict.", "notes": ["In enthalpy the saddle lies below the separate products, so parting those takes more than this barrier."], "from_the_separate_reactants_to_the_saddle_without_tunnelling": {"enthalpy_at_298_K_kJ_per_mol": {"ωB97M-V": 183.7, "PBE0-D3(BJ)": 174.3, "r²SCAN-D4": 145.3, "ωB97M(2)": 193.5, "CCSD(T)": 195.6}, "agreement": "The 5 values agree on its sign. They span 50 kJ/mol, or 27% of ωB97M-V's.", "its_parts_kJ_per_mol": {"ωB97M-V electronic energy": 194.5, "spin–orbit shift": -0.3, "PBE0-D3(BJ) zero-point energy": -7.1, "heating to 298 K": -3.4}, "PBE0-D3(BJ)_entropy_at_298_K_J_per_mol_K": -109, "ωB97M-V_Gibbs_energy_at_1_bar_kJ_per_mol": {"298 K": 216, "500 K": 239, "700 K": 263}, "D3(BJ)_dispersion's_part_of_PBE0's_value_kJ_per_mol": -6.9}, "saddle_in_PBE0-D3(BJ)": {"imaginary_wavenumber_cm⁻¹": 1001, "breaking": [{"bond": "F–H", "length_Å": 1.199, "order": 0.33}, {"bond": "Ru–C", "length_Å": 2.904, "order": 0.04}], "forming": [{"bond": "C–H", "length_Å": 1.328, "order": 0.44}, {"bond": "Ru–F", "length_Å": 2.13, "order": 0.25}], "moving_hydrogen's_intrinsic_charge_e": 0.34, "centre's_intrinsic_charge_e": 0.72, "atoms_Å": "Ru 0.000 0.000 0.000; C -0.168 0.468 -2.090; C 1.014 1.047 -1.543; C 0.611 1.947 -0.505; C -0.809 1.902 -0.402; C -1.291 0.975 -1.389; H -0.195 -0.299 -2.849; H 2.025 0.849 -1.860; H 1.273 2.548 0.099; H -1.417 2.473 0.282; H -2.321 0.713 -1.567; C 0.482 -2.079 1.969; C -0.872 -1.639 2.136; C -0.921 -0.252 2.180; C 0.425 0.250 2.136; C 1.268 -0.849 1.930; H 0.863 -3.010 2.375; H -1.735 -2.291 2.150; H -1.812 0.344 2.315; H 0.728 1.265 2.343; H 2.346 -0.807 1.893; F 0.222 -2.064 -0.476; H 0.383 -2.360 0.675"}}, "rates": {"method": "Transition-state theory for this one path, with no tunnelling or recrossing, for a free precursor molecule in 100 Pa of the co-reactant. It's capped where the step or its reverse would outrun the collisions of hard spheres 5 Å across. Where the two bind by over about 90 kJ/mol, most of the precursor can be held as their complex, and reacts more slowly than this. It's the forward rate alone, in the high-pressure limit, so a small molecule at a reactor's pressure can be far slower, and a surface far faster. The rates aren't checked against measurements, and an error of 10 kJ/mol changes one 8-fold at 300 °C. The methods share their entropies, whose error can be tenfold too, and isn't in the spread.", "200 °C": {"log10_of_the_rate_per_s": {"ωB97M-V": -17.5, "PBE0-D3(BJ)": -18.1, "r²SCAN-D4": -16.0, "ωB97M(2)": -20.7, "CCSD(T)": -19.5}, "spread_across_methods_in_powers_of_ten": 4.6, "in_ωB97M-V": {"set_by": "the products' parting", "ΔH_kJ_per_mol": 250, "log10_of_the_prefactor_of_exp(−ΔH/RT)_per_s": 10.1}}, "300 °C": {"log10_of_the_rate_per_s": {"ωB97M-V": -12.8, "PBE0-D3(BJ)": -13.2, "r²SCAN-D4": -11.5, "ωB97M(2)": -15.3, "CCSD(T)": -14.4}, "spread_across_methods_in_powers_of_ten": 3.8, "in_ωB97M-V": {"set_by": "the products' parting", "ΔH_kJ_per_mol": 249, "log10_of_the_prefactor_of_exp(−ΔH/RT)_per_s": 9.9}}, "400 °C": {"log10_of_the_rate_per_s": {"ωB97M-V": -10.0, "PBE0-D3(BJ)": -9.8, "r²SCAN-D4": -8.4, "ωB97M(2)": -11.6, "CCSD(T)": -10.9}, "spread_across_methods_in_powers_of_ten": 3.2, "in_ωB97M-V": {"set_by": "the saddle", "ΔH_kJ_per_mol": 184, "log10_of_the_prefactor_of_exp(−ΔH/RT)_per_s": 4.2}}}, "species": [{"species": "RuCp2", "name": "bis(cyclopentadienyl)ruthenium", "formula": "C10H10Ru", "spin": "singlet", "spins_tried": ["singlet", "triplet", "quintet"], "starts_relaxed": {"by the learned potential": 46, "by DFT, until clearly higher": 3}, "in_PBE0-D3(BJ)": {"bonds_to_the_centre": [{"ligand": "Cp", "count": 2, "binds": "by 5 of its 5 possible donor atoms", "distances_Å": {"Ru–C": [2.17, 2.17, 2.17, 2.17, 2.17]}, "sum_of_those_bonds'_orders": 1.74, "ligand's_intrinsic_charge_e": -0.29}], "angles_degrees": {"Cp–Ru–Cp": [180]}, "centre's_charge_e": {"intrinsic": 0.59, "Bader": 0.62}, "dipole_moment_D": 0.0, "highest_filled_level_eV": -6.02, "orbital_gap_eV": 5.87, "zero_point_energy_kJ_per_mol": 446.1, "entropy_at_298_K_J_per_mol_K": 363, "strongest_harmonic_infrared_bands_[cm⁻¹,km/mol]": [[469, 48], [829, 74], [1029, 34], [1144, 29], [3261, 26]], "atoms_Å": "Ru 0.000 0.000 0.000; C -0.090 -0.221 -2.157; C 1.058 0.549 -1.814; C 0.614 1.731 -1.156; C -0.808 1.692 -1.092; C -1.243 0.486 -1.711; H -0.087 -1.169 -2.671; H 2.083 0.285 -2.022; H 1.245 2.520 -0.778; H -1.443 2.448 -0.658; H -2.267 0.168 -1.828; C 0.098 -1.916 1.015; C -1.055 -1.209 1.461; C -0.620 -0.003 2.080; C 0.802 0.036 2.016; C 1.245 -1.146 1.358; H 0.101 -2.870 0.512; H -2.078 -1.534 1.355; H -1.256 0.746 2.525; H 1.432 0.820 2.405; H 2.271 -1.415 1.161"}}, {"species": "HF", "name": "hydrogen fluoride", "formula": "HF", "smiles": "F", "spin": "singlet"}, {"species": "RuCpF", "name": "(cyclopentadienyl)fluororuthenium", "formula": "C5H5FRu", "spin": "singlet", "spins_tried": ["singlet", "triplet", "quintet"], "starts_relaxed": {"by the learned potential": 38, "by DFT, until clearly higher": 3}, "in_PBE0-D3(BJ)": {"bonds_to_the_centre": [{"ligand": "Cp", "count": 1, "binds": "by 5 of its 5 possible donor atoms", "distances_Å": {"Ru–C": [2.073, 2.078, 2.102, 2.119, 2.146]}, "sum_of_those_bonds'_orders": 2.55, "ligand's_intrinsic_charge_e": -0.06}, {"ligand": "F", "count": 1, "distances_Å": {"Ru–F": 1.897}, "bond_order": 0.57, "relaxed_force_constant_N_per_m": 327, "ligand's_intrinsic_charge_e": -0.61}], "angles_degrees": {"Cp–Ru–F": [156]}, "centre's_charge_e": {"intrinsic": 0.67, "Bader": 0.8}, "dipole_moment_D": 3.76, "highest_filled_level_eV": -6.06, "orbital_gap_eV": 4.46, "zero_point_energy_kJ_per_mol": 227.3, "entropy_at_298_K_J_per_mol_K": 333, "strongest_harmonic_infrared_bands_[cm⁻¹,km/mol]": [[419, 17], [589, 80], [597, 39], [876, 45], [1021, 30]], "atoms_Å": "Ru 0.000 0.000 0.000; C -0.810 0.924 -1.706; C -0.885 1.850 -0.631; C 0.428 2.070 -0.147; C 1.333 1.292 -0.933; C 0.565 0.582 -1.908; H -1.648 0.528 -2.258; H -1.791 2.263 -0.214; H 0.694 2.687 0.697; H 2.403 1.238 -0.803; H 0.949 -0.102 -2.649; F 0.420 -1.715 0.692"}}, {"species": "CpH", "name": "cyclopentadiene", "formula": "C5H6", "smiles": "C1=CCC=C1", "spin": "singlet"}], "run_times": ["search over shapes, conformers and spins, with the learned potential OrbMol-v2, 4 runs (2 to 21 atoms): 10 to 157 s each on 4 vCPUs (AMD EPYC, Intel Xeon).", "PBE0-D3(BJ) relaxations and vibrations, in the DFT code, 2 runs (12 to 21 atoms): 228 to 470 s each on 8 vCPUs (AMD EPYC).", "single points in four functionals, with PBE0's charges and bond orders, in the DFT code, 2 runs (12 to 21 atoms): 414 to 503 s each on 8 vCPUs (AMD EPYC).", "PBE0-D3(BJ) relaxations and vibrations, in the DFT code, 2 runs (2 to 11 atoms): 4 to 23 s each on 4 vCPUs (AMD EPYC).", "single points in four functionals, with PBE0's charges and bond orders, in the DFT code, 2 runs (2 to 11 atoms): 9 to 40 s each on 4 vCPUs (AMD EPYC).", "PBE0 single points without and with spin–orbit coupling, in the DFT code, 2 runs (21 to 23 atoms): 17 to 38 s each on 8 vCPUs (AMD EPYC).", "CCSD(T) in a triple-zeta basis, and MP2 in a quadruple-zeta one, in the DFT code (21 atoms): 28 s on one H100.", "PBE0 single points without and with spin–orbit coupling, in the DFT code, 3 runs (2 to 12 atoms): 3 to 28 s each on 4 vCPUs (AMD EPYC).", "CCSD(T) in a triple-zeta basis, and MP2 in a quadruple-zeta one, in the DFT code (2 atoms): 3 s on 4 vCPUs (AMD EPYC).", "CCSD(T) in a triple-zeta basis, and MP2 in a quadruple-zeta one, in the DFT code (12 atoms): 99 s on 16 vCPUs (AMD EPYC).", "CCSD(T) in a triple-zeta basis, and MP2 in a quadruple-zeta one, in the DFT code (11 atoms): 24 s on 8 vCPUs (AMD EPYC).", "search for the saddle point, with the learned potential OrbMol-v2 (23 atoms): 503 s on 4 vCPUs (AMD EPYC).", "PBE0-D3(BJ) saddle search and vibrations, in the DFT code (23 atoms): 281 s on 16 vCPUs (AMD EPYC).", "single points in four functionals, with PBE0's charges and bond orders, in the DFT code (23 atoms): 377 s on 16 vCPUs (AMD EPYC).", "CCSD(T) in a triple-zeta basis, and MP2 in a quadruple-zeta one, in the DFT code (23 atoms): 43 s on one H200."]}